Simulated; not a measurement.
{"formula": "SrSc(PO4)2", "space_group": "C2/m", "property": "effective masses", "method": {"name": "r²SCAN without spin–orbit coupling or phonons, as the bare bands' conductivity masses, averaged over each edge's carriers at 300 K", "program": "The DFT code and BoltzTraP2 26.3.1", "known_error": "We have no test on magnets, whose masses depend strongly on the functional."}, "notes": ["A carrier's mass is the harmonic mean over directions.", "The distance to the next band is the least at one k-point, among the states within 0.1 eV of the edge.", "A density-of-states mass is that of one band with both spins which would hold as many carriers.", "The moments are held in their order, which a real crystal may have lost at 300 K. Another order, even of nearly the same energy, can halve or double a heavy mass.", "Values are capped at 50 mₑ. A heavier mass is only rough, and the interpolation's noise can make it far too light.", "Coordinates of k are in the reciprocal axes of the conventional cell.", "The remaining notes are on the crystal's structure and ground state.", "Where the moments lie on non-metals, the gap in r²SCAN can be far narrower than a hybrid functional's.", "r²SCAN can choose the wrong magnetic order, or give one to a crystal that really has none."], "caution": "Some of these results are doubtful; see the notes after them.", "values": {"electron_mass_mₑ": 1.6, "electron_masses_by_direction_mₑ": {"at 2° from [101]": 0.65, "along b": 6.5, "at 14° from [10−1]": 8.1}, "electron_density_of_states_mass_mₑ": 1.8, "effective_density_of_conduction_states_at_300_K_per_cm3": 6e+19, "conduction_bottom_at": "zone-boundary point k = (1, 0, −0.5)", "distance_to_the_next_conduction_band_of_its_spin_eV": 4.31, "distance_to_the_conduction_bottom_of_the_other_spin_eV": 4.05, "hole_mass_mₑ": 2.2, "hole_masses_by_direction_mₑ": {"along b": 1.4, "along a": 1.4, "normal to the ab plane": "over 50"}, "hole_density_of_states_mass_mₑ": 2.7, "effective_density_of_valence_states_at_300_K_per_cm3": 1.1e+20, "valence_top_at": "Γ", "distance_to_the_next_valence_band_of_its_spin_eV": 0.13, "distance_to_the_valence_top_of_the_other_spin_eV": 0.04}, "structure": {"cell": {"a": 9.138, "b": 5.258, "c": 6.921, "beta": 95.52}, "sites": [["Sr", "2a", 0, 0, 0], ["Sc", "2c", 0, 0, 0.5], ["P", "4i", 0.3428, 0, 0.7553], ["O", "4i", 0.1751, 0, 0.7205], ["O", "4i", 0.3744, 0, 0.9829], ["O", "8j", 0.0914, 0.2592, 0.3222]], "relaxed_in": "r²SCAN", "starting_structure": "a calculated one from the Alexandria database"}, "ground_state": {"method": "r²SCAN", "program": "dft", "energy_above_hull_meV_per_atom": 105, "magnetic_order": "ferromagnetic", "kind_of_order_is_decided_in_this_method": false}, "notes_on_the_results": {"notes": ["Holes, whose edge lies at Γ: 1.44 mₑ along b, 1.45 along a and 220 normal to the ab plane, with a harmonic mean of 2.16. Their density-of-states mass, that of one band with both spins which would hold as many carriers as all their valleys do, is 2.67 mₑ. At the edge's own wavevector, the next band of its spin lies 0.16 eV lower. Among the states within 0.1 eV of the edge, that vertical distance falls to about 0.13 eV. The other spin's edge lies about 0.04 eV lower.", "The gap of these bands, 0.79 eV, is well under HSE06's, 2.02, so their edges may be other states than the real ones, or have other shapes.", "The remaining notes are on the crystal's structure and ground state.", "The crystal's relaxation began in space group P-3m1 with 12 atoms in the primitive cell, and didn't keep that symmetry.", "The magnetic order is undecided, since the lowest states are too close to rank with confidence.", "The gap depends on the order: in r²SCAN and on the same k-points, another state, with opposed spins and no net moment, has a gap that is 0.18 eV wider."]}, "run_times": {"this_property": ["r²SCAN single point with band energies, 5 runs (12 atoms, 240 k-points, spin-polarised): from 12 s (bands at 93 k-points) to 39 s (bands at 320 k-points) on 16 vCPUs (Intel Xeon), summing to 1.8 min.", "BoltzTraP2, band interpolation and Boltzmann transport (12 atoms, 6 bands, 603 irreducible k-points): 10 s on 4 vCPUs (Intel Xeon).", "Together these used 29 vCPU-minutes."]}}